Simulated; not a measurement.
{"formula": "K3CrPu2S6", "space_group": "C2/m", "property": "magnetic ground state among collinear orders", "method": {"name": "r²SCAN", "program": "dft", "known_error": "On compounds of Ce, Yb and the actinides in our tests, it told rightly whether a magnet has a net moment or is an antiferromagnet in 29 of 41, and gave moments to 30 of 43 that have no magnetic order."}, "notes": ["The moments are spins alone, and a site's is that within a sphere whose radius is about 0.4 of its atom's shortest bond.", "A label such as S1 counts that element's sites, in the structure's order.", "The values with spin–orbit coupling rest on a further run, with no atom moved and the spins started along c. All the others leave it out. A small change in an actinide's spin doesn't show that the coupling matters little.", "A partly filled 5f shell has several states in r²SCAN, and a calculation can end in one that is up to 0.1 eV per atom above the lowest, with another gap and another ranking of the magnetic orders.", "The moments on plutonium are the spins alone, without the orbital moment, which opposes the spin and is usually as large or larger. The real moments on plutonium, and their order, may be quite different, or they may vanish. With five 5f electrons plutonium's real moment is about 1 μB at most, and with six it is zero, so a larger spin here doesn't mean a larger real moment.", "r²SCAN puts the filled 5f levels of plutonium too high and the empty ones too low, so the real gap may be much wider than r²SCAN's.", "The ground state's two gaps alone don't show whether spin–orbit coupling has inverted the bands."], "caution": "Some of these results are doubtful; see the notes after them.", "structure": {"cell": {"a": 6.973, "b": 11.926, "c": 7.623, "beta": 107.84}, "sites": [["K", "2a", 0, 0, 0], ["K", "4g", 0, 0.3308, 0], ["Cr", "2d", 0, 0.5, 0.5], ["Pu", "4h", 0, 0.1672, 0.5], ["S", "4i", 0.2619, 0, 0.6928], ["S", "8j", 0.2175, 0.3473, 0.6959]], "relaxed_in": "r²SCAN", "starting_structure": "a calculated one from the Alexandria database"}, "values": {"magnetic_order": "ferromagnetic", "kind_of_order_is_decided_in_this_method": false, "net_moment_μB_per_formula_unit": 13.0, "magnetisation_T": 0.5, "site_moments_μB": {"Cr": 2.99, "Pu": 4.72, "S1": -0.08, "S2": -0.07}, "with_spin_orbit": {"sizes_of_spin_moments_μB": {"Cr": 3.01, "Pu": 4.54}, "net_spin_moment_μB_per_formula_unit": 12.71}, "without_it_on_the_same_k_points": {"sizes_of_spin_moments_μB": {"Cr": 2.99, "Pu": 4.72}, "net_spin_moment_μB_per_formula_unit": 13.0}, "list_of_orders": [{"order": "parallel spins", "energy_meV_per_magnetic_atom": 0}, {"order": "spins opposed in none of the Cr–Pu pairs at 3.97 Å, none of the Pu–Pu pairs at 3.99 Å, none at 4.01 Å and all at 7.61 Å", "energy_meV_per_magnetic_atom": 0.1}, {"order": "spins opposed in none of the Cr–Pu pairs at 3.97 Å, none of the Pu–Pu pairs at 3.99 Å, half at 4.01 Å and all at 7.61 Å", "energy_meV_per_magnetic_atom": 3.2}, {"order": "spins opposed in all of the Cr–Pu pairs at 3.97 Å, all of the Pu–Pu pairs at 3.99 Å, half at 4.01 Å and half at 7.61 Å", "energy_meV_per_magnetic_atom": 15.0}, {"order": "Cr opposed to Pu (spins opposed in all of the Cr–Pu pairs at 3.97 Å, none of the Pu–Pu pairs at 3.99 Å, none at 4.01 Å and none at 7.61 Å)", "energy_meV_per_magnetic_atom": 18.7}]}, "ground_state": {"method": "r²SCAN", "program": "dft", "energy_above_hull_meV_per_atom": 55}, "notes_on_the_results": {"notes": ["By their coarse meshes of k-points, the list's energies can be several meV off.", "The magnetic order is undecided, since the lowest states are too close to rank with confidence. One of them has opposed spins and no net moment, and the values are for another.", "This is the lowest state found from 12 collinear starts. The list's distances and energies, per Cr or Pu atom, are from rougher runs with fewer k-points, on the structure relaxed from parallel spins. With the full k-points, and relaxed only where that promised a gain, the best other state lies 0.1 meV per Cr or Pu atom higher. The gap depends on the order: in r²SCAN and on the same k-points, another state, with opposed spins and no net moment, has a gap that is 0.06 eV wider. In the rougher runs, an opposed order at +3.2 meV per Cr or Pu atom has a gap in r²SCAN that is 0.29 eV wider than parallel spins'. The list leaves out further states, from +9.7 up."]}}